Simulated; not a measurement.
{"formula": "BeI2", "space_group": "I4_1/acd", "property": "formation and cohesive energy", "units": {"formation energy": "eV per atom", "cohesive energy": "eV per atom"}, "notes": ["The measured volume is a single paper's, mostly at room temperature, and other papers' can differ from it by 1 or 2%.", "These energies are for 0 K, without zero-point motion, and without spin–orbit coupling unless their method names it.", "The starting structure is a measured one from the Crystallography Open Database, with 48 atoms in the primitive cell.", "A method without structure_from relaxed the crystal itself. Its time sums all of its runs on this crystal, with any search of magnetic orders. A method with structure_from starts from that ground state, whose runs its time leaves out, and so does one with relaxed_again_from, which then relaxes the crystal by its own method. Runs on elements and free atoms, which many crystals share, are mostly left out too. Machines differ, so like runs' times can differ severalfold. K-points are counted before symmetry."], "caution": "Some of these results are doubtful; see the notes after them.", "calculated": {"learned potentials": [{"method": "MACE-MPA-0 (a learned potential that was trained on PBE), at its own relaxed structure and not DFT's", "program": "UPET 0.3.1; MACE 0.3.16; ASE 3.30", "values": {"formation energy": -0.574}, "vCPU_hours": 0.36, "longest_run": "The learned potentials MACE-MPA-0, PET-MAD, PET-OMat and PET-OMATPES, relaxation in each (48 atoms): 61 s on 4 vCPUs (AMD EPYC)", "time_is_shared_with": ["PET-MAD", "PET-OMat"]}, {"method": "PET-MAD (a learned potential that was trained on r²SCAN), at its own relaxed structure and not DFT's", "program": "UPET 0.3.1; MACE 0.3.16; ASE 3.30", "values": {"formation energy": -0.67}, "vCPU_hours": 0.36, "longest_run": "The learned potentials MACE-MPA-0, PET-MAD, PET-OMat and PET-OMATPES, relaxation in each (48 atoms): 61 s on 4 vCPUs (AMD EPYC)", "time_is_shared_with": ["PET-OMat", "MACE-MPA-0"]}, {"method": "PET-OMat (a learned potential that was trained on PBE), at its own relaxed structure and not DFT's", "program": "UPET 0.3.1; MACE 0.3.16; ASE 3.30", "values": {"formation energy": -0.581}, "vCPU_hours": 0.36, "longest_run": "The learned potentials MACE-MPA-0, PET-MAD, PET-OMat and PET-OMATPES, relaxation in each (48 atoms): 61 s on 4 vCPUs (AMD EPYC)", "time_is_shared_with": ["PET-MAD", "MACE-MPA-0"]}], "the local density approximation": [{"method": "LDA", "program": "our DFT code", "notes": ["Its PAW files were made for PBE, and in tests two programs' LDA formation energies typically differed by 0.01 eV per atom, and by 0.02 in oxides."], "values": {"formation energy": -0.545}, "volume_above_measured_percent": -7.2, "vCPU_hours": 0.48, "longest_run": "Our DFT code, LDA single point (48 atoms, 2×2×2 k-mesh, spin-polarised): 2.1 min on 4 vCPUs (Intel Xeon)"}], "GGAs": [{"method": "AM05", "program": "VASP 6.6.1", "caution": "Some of these results are doubtful; see the notes after them.", "values": {"formation energy": -0.54}, "volume_above_measured_percent": 19.3}, {"method": "BLYP", "program": "our DFT code", "caution": "Some of these results are doubtful; see the notes after them.", "values": {"formation energy": -0.649}, "volume_above_measured_percent": 35.7, "vCPU_hours": 0.64, "longest_run": "Our DFT code, BLYP single point (48 atoms, 2×2×2 k-mesh, spin-polarised): 1.8 min on 4 vCPUs (Intel Xeon)"}, {"method": "PBE", "program": "VASP 6.6.1", "caution": "Some of these results are doubtful; see the notes after them.", "values": {"formation energy": -0.573}, "volume_above_measured_percent": 17.6}, {"method": "PBE", "program": "our DFT code", "caution": "Some of these results are doubtful; see the notes after them.", "values": {"formation energy": -0.577}, "volume_above_measured_percent": 17.4, "vCPU_hours": 0.71, "longest_run": "Our DFT code, PBE single point (48 atoms, 2×2×2 k-mesh, spin-polarised): 1.8 min on 4 vCPUs (Intel Xeon)"}, {"method": "PBEsol", "program": "our DFT code", "values": {"formation energy": -0.556}, "volume_above_measured_percent": 2.2, "vCPU_hours": 0.51, "longest_run": "Our DFT code, PBEsol single point (48 atoms, 2×2×2 k-mesh, spin-polarised): 2.2 min on 4 vCPUs (Intel Xeon)"}, {"method": "PBEsol", "program": "VASP 6.6.1", "values": {"formation energy": -0.553}, "volume_above_measured_percent": 2.5}, {"method": "revPBE", "program": "our DFT code", "caution": "Some of these results are doubtful; see the notes after them.", "values": {"formation energy": -0.582}, "volume_above_measured_percent": 34.6, "vCPU_hours": 0.65, "longest_run": "Our DFT code, revPBE single point (48 atoms, 2×2×2 k-mesh, spin-polarised): 2.2 min on 4 vCPUs (Intel Xeon)"}, {"method": "RPBE", "program": "our DFT code", "caution": "Some of these results are doubtful; see the notes after them.", "values": {"formation energy": -0.584}, "volume_above_measured_percent": 34.4, "vCPU_hours": 0.89, "longest_run": "Our DFT code, RPBE single point (48 atoms, 2×2×2 k-mesh, spin-polarised): 1.8 min on 4 vCPUs (Intel Xeon)"}], "GGAs with dispersion forces": [{"method": "BEEF-vdW", "program": "VASP 6.6.1", "values": {"formation energy": -0.553}, "volume_above_measured_percent": 12.9}, {"method": "optB86b-vdW", "program": "VASP 6.6.1", "values": {"formation energy": -0.568}, "volume_above_measured_percent": -1.3}, {"method": "optB88-vdW", "program": "VASP 6.6.1", "values": {"formation energy": -0.6}, "volume_above_measured_percent": 0.6}, {"method": "PBE+D3", "program": "our DFT code", "values": {"formation energy": -0.507}, "volume_above_measured_percent": -2.5, "vCPU_hours": 0.52, "longest_run": "Our DFT code, PBE+D3 single point (48 atoms, 2×2×2 k-mesh, spin-polarised): 2.2 min on 4 vCPUs (Intel Xeon)"}, {"method": "rev-vdW-DF2", "program": "VASP 6.6.1", "values": {"formation energy": -0.566}, "volume_above_measured_percent": -1.1}, {"method": "revPBE+D3", "program": "our DFT code", "values": {"formation energy": -0.458}, "volume_above_measured_percent": -6.4, "vCPU_hours": 0.5, "longest_run": "Our DFT code, revPBE+D3 single point (48 atoms, 2×2×2 k-mesh, spin-polarised): 1.8 min on 4 vCPUs (Intel Xeon)"}, {"method": "rVV10", "program": "VASP 6.6.1", "values": {"formation energy": -0.521}, "volume_above_measured_percent": 0.6}, {"method": "vdW-DF-cx", "program": "VASP 6.6.1", "values": {"formation energy": -0.565}, "volume_above_measured_percent": -1.3}, {"method": "vdW-DF2", "program": "VASP 6.6.1", "values": {"formation energy": -0.583}, "volume_above_measured_percent": 9.5}, {"method": "vdW-DF3-opt2", "program": "VASP 6.6.1", "values": {"formation energy": -0.56}, "volume_above_measured_percent": -3.0}, {"method": "BEEF-vdW, with its ensemble's spread", "program": "VASP 6.6.1", "relaxed_again_from": "r²SCAN+rVV10", "uncertainty_of_the_calculation": {"formation energy": 0.1}, "values": {"formation energy": -0.553}}], "meta-GGAs": [{"method": "LAK", "program": "VASP 6.6.1", "values": {"formation energy": -0.581}, "volume_above_measured_percent": 6.6}, {"method": "MS2", "program": "VASP 6.6.1", "values": {"formation energy": -0.616}, "volume_above_measured_percent": 9.6}, {"method": "OFR2", "program": "VASP 6.6.1", "notes": ["In our tests this functional took one or more elements, which it isn't run on, to energies that seem too low by over 0.1 eV per atom. A compound could do the same."], "values": {"formation energy": -0.61}, "volume_above_measured_percent": 0.2}, {"method": "revTPSS", "program": "VASP 6.6.1", "notes": ["In our tests this functional took one or more elements, which it isn't run on, to energies that seem too low by over 0.1 eV per atom. A compound could do the same."], "caution": "Some of these results are doubtful; see the notes after them.", "values": {"formation energy": -0.584}, "volume_above_measured_percent": 17.2}, {"method": "r²SCAN", "program": "our DFT code", "values": {"formation energy": -0.668, "cohesive energy": 2.77}, "volume_above_measured_percent": 8.1, "vCPU_hours": 0.62, "longest_run": "Our DFT code, r²SCAN single point (48 atoms, 9 k-points): 51 s on 4 vCPUs (Intel Xeon)"}, {"method": "r²SCAN", "program": "VASP 6.6.1", "values": {"formation energy": -0.668, "cohesive energy": 2.77}, "volume_above_measured_percent": 8.2}, {"method": "r²SCAN", "program": "ABINIT 10.8.3", "values": {"formation energy": -0.671}, "volume_above_measured_percent": 8.0}, {"method": "r²SCAN+D3", "program": "our DFT code", "values": {"formation energy": -0.635}, "volume_above_measured_percent": 1.0, "vCPU_hours": 0.53, "longest_run": "Our DFT code, r²SCAN+D3 single point (48 atoms, 2×2×2 k-mesh, spin-polarised): 26 s on 16 vCPUs (AMD EPYC)"}, {"method": "r²SCAN+D4", "program": "our DFT code", "values": {"formation energy": -0.665}, "volume_above_measured_percent": 2.9, "vCPU_hours": 0.44, "longest_run": "Our DFT code, r²SCAN+D4 relaxation (48 atoms, 2×2×2 k-mesh, 5 steps): 24 s on 16 vCPUs (AMD EPYC)"}, {"method": "r²SCAN+rVV10", "program": "our DFT code", "values": {"formation energy": -0.65, "cohesive energy": 2.91}, "volume_above_measured_percent": -0.1, "vCPU_hours": 0.57, "longest_run": "Our DFT code, r²SCAN+rVV10 relaxation (48 atoms, 2×2×2 k-mesh, 5 steps): 26 s on 16 vCPUs (AMD EPYC)"}, {"method": "r²SCAN-L", "program": "VASP 6.6.1", "notes": ["In our tests this functional took one or more elements, which it isn't run on, to energies that seem too low by over 0.1 eV per atom. A compound could do the same."], "values": {"formation energy": -0.63}, "volume_above_measured_percent": 6.8}, {"method": "SCAN", "program": "VASP 6.6.1", "values": {"formation energy": -0.636}, "volume_above_measured_percent": 6.1}, {"method": "r²SCAN+rVV10, corrected for spin–orbit coupling", "program": "our DFT code", "structure_from": "r²SCAN+rVV10", "spin_orbit_shift_from": {"formation energy": "r²SCAN+rVV10+SOC in our DFT code", "cohesive energy": "r²SCAN+rVV10+SOC in our DFT code"}, "values": {"formation energy": -0.631}, "vCPU_hours": 0.25, "longest_run": "Our DFT code, r²SCAN+rVV10+SOC single point with band energies (48 atoms, 9 k-points, bands at 8 k-points): 56 s on 16 vCPUs (AMD EPYC)"}, {"method": "r²SCAN, corrected for spin–orbit coupling", "program": "our DFT code", "structure_from": "r²SCAN", "spin_orbit_shift_from": {"formation energy": "r²SCAN+SOC in our DFT code", "cohesive energy": "r²SCAN+SOC in our DFT code"}, "values": {"formation energy": -0.649}, "vCPU_hours": 0.26, "longest_run": "Our DFT code, r²SCAN+SOC single point with band energies (48 atoms, 9 k-points, bands at 7 k-points): 58 s on 16 vCPUs (AMD EPYC)"}], "hybrid functionals": [{"method": "B3LYP", "program": "our DFT code", "caution": "Some of these results are doubtful; see the notes after them.", "values": {"formation energy": -0.738}, "volume_above_measured_percent": 26.9, "vCPU_hours": 3.4, "longest_run": "Our DFT code, B3LYP relaxation (48 atoms, 4 k-points, 6 steps): 2.2 min on 32 vCPUs (AMD EPYC)"}, {"method": "HSE06", "program": "our DFT code", "caution": "Some of these results are doubtful; see the notes after them.", "values": {"formation energy": -0.689}, "volume_above_measured_percent": 14.1, "vCPU_hours": 3.2, "longest_run": "Our DFT code, HSE06 relaxation (48 atoms, 4 k-points, 5 steps): 2.3 min on 32 vCPUs (Intel Xeon)"}, {"method": "HSE06", "program": "VASP 6.6.1", "caution": "Some of these results are doubtful; see the notes after them.", "values": {"formation energy": -0.691}, "volume_above_measured_percent": 14.2}, {"method": "HSE06+D3", "program": "our DFT code", "values": {"formation energy": -0.622}, "volume_above_measured_percent": -6.0, "vCPU_hours": 2.0, "longest_run": "Our DFT code, HSE06+D3 relaxation (48 atoms, 4 k-points, 5 steps): 86 s on 32 vCPUs (AMD EPYC)"}, {"method": "HSEsol", "program": "our DFT code", "values": {"formation energy": -0.68}, "volume_above_measured_percent": 3.9, "vCPU_hours": 80, "longest_run": "Our DFT code, HSEsol relaxation (48 atoms, 4 k-points, 5 steps): 2.3 h on 32 vCPUs (Intel Xeon)"}, {"method": "PBE0", "program": "our DFT code", "caution": "Some of these results are doubtful; see the notes after them.", "values": {"formation energy": -0.691}, "volume_above_measured_percent": 14.0, "vCPU_hours": 2.4, "longest_run": "Our DFT code, PBE0 relaxation (48 atoms, 4 k-points, 5 steps): 1.9 min on 32 vCPUs (AMD EPYC)"}, {"method": "r²SCAN0", "program": "our DFT code", "values": {"formation energy": -0.739}, "volume_above_measured_percent": 7.3, "vCPU_hours": 2.0, "longest_run": "Our DFT code, r²SCAN0 relaxation (48 atoms, 4 k-points, 4 steps): 99 s on 32 vCPUs (AMD EPYC)"}, {"method": "r²SCANh", "program": "our DFT code", "values": {"formation energy": -0.7}, "volume_above_measured_percent": 7.9, "vCPU_hours": 2.2, "longest_run": "Our DFT code, r²SCANh relaxation (48 atoms, 4 k-points, 4 steps): 1.9 min on 32 vCPUs (Intel Xeon)"}, {"method": "HSE06, corrected for spin–orbit coupling", "program": "our DFT code", "structure_from": "HSE06", "spin_orbit_shift_from": {"formation energy": "r²SCAN+SOC in our DFT code"}, "caution": "Some of these results are doubtful; see the notes after them.", "values": {"formation energy": -0.669}, "vCPU_hours": 13, "longest_run": "Our DFT code, HSE06+SOC single point with band energies (48 atoms, 4 k-points, bands at 2 k-points): 24 min on 32 vCPUs (Intel Xeon)"}], "quantum Monte Carlo and coupled clusters": [{"method": "diffusion Monte Carlo", "program": "QMCPACK 4.4.0; Quantum ESPRESSO 7.5", "structure_from": "r²SCAN+rVV10", "uncertainty_of_the_calculation": {"cohesive energy": 0.07}, "values": {"cohesive energy": 2.73}, "notes_on_the_results": {"notes": ["Spin–orbit coupling, which is left out, lowers the free atoms by about 0.21 eV per atom, by measured or calculated levels, so the cohesive energy of BeI₂ is too high by up to about that much, here and in a functional alike. In our tests this set-up bound three of four binary compounds of Be too weakly, by about 0.1 eV per atom, so the cohesive energy of BeI₂ may be too low by about that much."]}}]}, "without_a_value": [{"methods": ["AFQMC on cohesion"], "why": "Our set-up doesn't run it: Its cell has over 96 electrons to be walked, which is too many for the memory that a run is given here, in the larger basis that a cohesive energy needs."}, {"methods": ["the RPA on formation and cohesion"], "why": "Our set-up doesn't run it: For the cell of this crystal, with 48 atoms in 1713 Å³, one of the RPA's runs could outlast the 20 hours on 32 vCPUs that a run is given here. The time also goes by a cell's electrons and its symmetry."}], "notes_on_the_results": {"notes_on_several_methods": [{"methods": ["AM05", "BLYP", "PBE", "revPBE", "RPBE", "revTPSS", "B3LYP", "HSE06", "PBE0", "HSE06, corrected for spin–orbit coupling"], "note": "Its relaxation moved far from the starting structure, so its bonding may differ from the real crystal's."}]}}